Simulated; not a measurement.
{"property": "core-level binding energies and their shifts (XPS)", "surface": "amorphous SiO₂ with 2.1 OSiMe₃ and 2.1 OH per nm²", "species": "HfCl4 (hafnium tetrachloride), adsorbed whole. Its Hf is bonded to 2 O of the surface.", "structure_from": "r²SCAN+rVV10 in our DFT code relaxed it, after a search with a learned potential. It's the lowest structure found in which the adsorbate stays whole, and its reactions, which may lead lower, weren't searched for. In that functional it lies at -1.42 eV from the clean slab and the free adsorbate.", "series": ["Core levels after adsorption of compounds of Hf on amorphous SiO₂ with 2.1 OSiMe₃ and 2.1 OH per nm², changing the ligands", "Core levels after adsorption of the compounds MCl4 on amorphous SiO₂ with 2.1 OSiMe₃ and 2.1 OH per nm², changing the central atom M", "Core levels after adsorption of HfCl4 on amorphous SiO₂, changing how the surface is ended"], "slab": "The slab was cut from a glass that the learned potential PET-MAD-S 1.6 quenched from the melt, and that r²SCAN+rVV10 relaxed to zero stress. Its lower part is held, and the cut bonds there are capped with H or OH. That potential chose which silanols to condense, and annealed the top, and r²SCAN+rVV10 then chose among several forms. SiMe₃ took the place of H in half of the silanols. Here its cell has 60 O, 32 Si, 36 H, 9 C, Hf and 4 Cl in all, on 1.45 nm², which makes 0.69 of the added species per nm². This is one patch of 1.5 nm² of one glass, whose sites differ from each other and from other patches'. It has strained small rings, and hollows about 5 Å deep. The clean face is metastable, as a rearranged form of a slab of 137 atoms lies about 0.1 eV lower in r²SCAN+rVV10.", "definition": "A binding energy is the energy that takes one electron out of that atom's core shell, with the other electrons relaxed and the nuclei held, as in the main line of an X-ray photoelectron spectrum (XPS). It counts from the clean face's vacuum level, with the substrate's own lines held where they are on the clean face, as spectra are aligned in practice. A measured spectrum counts from the sample's Fermi level, and so lies several eV lower, so it's the distances between the lines here, the substrate's included, that compare with one. A shift is this line less the other, so that a positive one is a higher binding energy. Its initial-state part is the change in the depth of the shell's Kohn–Sham level without a hole, and its final-state part is the rest, which is negative where the hole is better screened. Satellites, multiplets and vibrations are left out.", "method": "Plane-wave PAW DFT in VASP 6.6.1, in r²SCAN, HSE06 and PBEsol, all on that one structure, with a cutoff of 450 eV, real-space projectors, Gaussian smearing of 0.05 eV, the Γ point, and the Coulomb kernel cut off across the vacuum. The PAW files are O, Si_GW, H, C, Hf_sv_GW and Cl_GW. Each energy is the difference of two self-consistent total energies, with and without the hole (ΔSCF). The hole is spherical and has no spin, and the rest of the core is frozen. The runs have no spin. The electron leaves the slab. Our own classical correction turns the thin slab, with a hole in every cell, into a thick solid with one hole. It treats the hole as a charge in a layered dielectric (after Komsa and Pasquarello, Phys. Rev. Lett. 110, 095505, 2013), whose permittivity is the slab's own answer to a field in r²SCAN. With a hole the bands' fillings are held, with few or no empty bands, so VASP's warnings of too few bands and of their order are expected. The energy is minimised until a step gains under 3 meV, or for at most 16 steps (twice, if those still gain over 30), in PBEsol from the ground state's orbitals, and then in each other functional from the last one's. That aims at the state which grows out of the ground state, though where the hole pulls an empty level down, electrons can drift into it. Charges are Bader's, from critic2, and count the hole's own. They're only a rough guide to a shift, since a hole makes its atom's basin swell, and the border between two atoms of one element moves easily. So a species' gain of Bader electrons overstates what the hole draws from the slab, most of all where its atom is bonded to the surface. A bond here is a distance within about 0.4 Å of the sum of two covalent radii.", "scale": "The calculation gives only differences, so each functional is made to match one measured line of each element, which no shift depends on: Hf 4f7/2 at 14.2 eV from the Fermi level in hafnium (as given by the X-Ray Data Booklet), with HSE06 made to match r²SCAN on HfCl4 gas instead; Cl 2p3/2 at 207.39 eV in HCl gas (as given by Beach, 1985); O 1s at 539.9 eV in H2O gas (as given by Ozaki et al., 2016); Si 2p3/2 at 107.1 eV in SiH4 gas (our estimate from the 107.3 eV that Ozaki et al., 2016 give for Si 2p, which we take for the doublet's centre). ", "known_errors": "Our lab check was on OH, water and small molecules on oxides, half of them on TiO₂. r²SCAN missed 14 measured shifts between two lines of one element in one sample by 0.30 eV on average, or 11% of their mean size (HSE06 by 0.31 eV and PBEsol by 0.29 eV), and by 1.1 at most, and had the right sign in 14 of the 14 of 0.2 eV or more. It missed 4 distances between lines of unlike elements by 0.34 eV on average, or 0.16% (HSE06 by 0.26 eV and PBEsol by 0.53 eV), and by 0.5 at most. That met our own marks. It had no case like this one, with such a species on this sort of substrate, so these values' errors may be larger. A transition metal's own line in a compound is less sure: r²SCAN missed 6 measured shifts of Ti, Cr, Fe and Co between gases by 0.45 eV on average, or 18% (HSE06 by 0.30 eV). The scale of Hf is set in a metallic crystal, and carries over to other materials less well. On such scales r²SCAN's binding energies of gases were off from measurements by -0.1 to +0.1 eV for Sn, -1.2 to -0.3 eV for Ti, -1.1 to -0.3 eV for Cr, +0.3 to +0.4 eV for Fe and +0.2 to +0.9 eV for Co (at most 0.3%), and no other element was tested. A distance between such a line and another element's has that error too, and shifts between like compounds should be surer. On the molecules by which we chose the PAW files, r²SCAN's shifts differed on average from those of all-electron PySCF, whose whole core relaxes, by 0.04 eV for Hf (2%; 3 molecules; 0.25 eV in the final-state part alone), 0.09 eV for Cl (3%; 7 molecules; 0.03 eV in the final-state part alone), 0.03 eV for O (2%; 8 molecules; 0.05 eV in the final-state part alone) and 0.18 eV for Si (7%; 6 molecules; 0.11 eV in the final-state part alone). In tests on a few insulators and semiconductors, a line moved by 0.03 eV on average and 0.16 at most with the holes twice as far apart, at the same coverage (21 holes, in PBEsol); by 0.03 eV on average and 0.10 at most with a thicker slab (9 holes, in PBEsol); by 0.01 eV on average and 0.08 at most with a finer k-mesh (15 holes, in PBEsol); by 0.03 eV on average and 0.13 at most with a cutoff of 600 eV and exact projectors (9 holes, in r²SCAN). Between our thin slabs of one compound, the distance of the substrate's own lines from each other varies by up to about 0.4 eV (0.7 in SrTiO₃). No shift of a surface species from a free molecule was checked against measurements, and such a one also has the error of the face's vacuum level. The lines are for this coverage, and include the field of the species in the other cells. In three PBEsol tests outside metals, a quarter of the coverage moved a line by 0.14 to 0.37 eV, or 14 to 27% of the species' change to the vacuum level. A line also depends on its structure: bonds 0.02 Å shorter moved one molecule's Hf 4f by 0.22 eV.", "substrate": {"about": "Its own lines are of a hole on one atom near the clean slab's middle, which is only 7 Å under its outermost atoms, moved by their initial-state shifts to the mean of that element's atoms there.", "binding_energy_eV": {"Si 2p3/2": {"r²SCAN": 108.38, "HSE06": 108.42, "PBEsol": 108.13}, "O 1s": {"r²SCAN": 537.58, "HSE06": 537.54, "PBEsol": 537.54}}, "standard_deviation_of_those_atoms'_levels_in_r²SCAN_eV": {"Si": 0.18, "O": 0.16}, "electronic_permittivity_in_the_slab's_middle_in_r²SCAN": 2.3, "change_of_the_vacuum_level_from_the_clean_face's_in_r²SCAN_eV": 0.68}, "lines": [{"line": "Hf 4f7/2", "atom": "Hf1", "which_is": "Hf in HfCl4, bonded to 4 Cl, and to 2 O of the surface", "atoms_like_it_with_itself": 1, "bond_lengths_ang": {"Cl": [2.33, 2.34, 2.4, 2.41], "surface O": [2.28, 2.36]}, "height_over_the_clean_face's_outermost_heavy_atom_ang": -1.6, "binding_energy_eV": {"r²SCAN": 22.16, "HSE06": 22.17, "PBEsol": 21.7}, "shifts": [{"from": "free HfCl4's Hf bonded to 4 Cl", "eV": {"r²SCAN": -2.1, "HSE06": -2.1, "PBEsol": -2.19}, "initial-state_part_in_r²SCAN_eV": -1.24, "final-state_part_in_r²SCAN_eV": -0.86}], "in_r²SCAN": {"bader_charge_without_and_with_the_hole_e": [2.45, 2.47], "species'_gain_of_bader_electrons_with_the_hole": 0.17, "correction_for_the_hole's_images_already_included_eV": 2.4}}, {"line": "Cl 2p3/2", "atom": "Cl2", "which_is": "Cl in HfCl4, bonded to Hf", "atoms_like_it_with_itself": 2, "bond_lengths_ang": {"Hf": [2.4]}, "height_over_the_clean_face's_outermost_heavy_atom_ang": -0.3, "binding_energy_eV": {"r²SCAN": 203.14, "HSE06": 203.14, "PBEsol": 203.14}, "shifts": [{"from": "free HfCl4's Cl bonded to Hf", "eV": {"r²SCAN": -2.99, "HSE06": -3.01, "PBEsol": -3.0}, "initial-state_part_in_r²SCAN_eV": -2.14, "final-state_part_in_r²SCAN_eV": -0.85}], "in_r²SCAN": {"bader_charge_without_and_with_the_hole_e": [-0.66, 0.06], "species'_gain_of_bader_electrons_with_the_hole": 0.11, "correction_for_the_hole's_images_already_included_eV": 2.45}}, {"line": "Cl 2p3/2", "atom": "Cl3", "which_is": "Cl in HfCl4, bonded to Hf", "atoms_like_it_with_itself": 2, "bond_lengths_ang": {"Hf": [2.34]}, "height_over_the_clean_face's_outermost_heavy_atom_ang": -0.1, "binding_energy_eV": {"r²SCAN": 203.64, "HSE06": 203.63, "PBEsol": 203.62}, "shifts": [{"from": "free HfCl4's Cl bonded to Hf", "eV": {"r²SCAN": -2.49, "HSE06": -2.52, "PBEsol": -2.51}, "initial-state_part_in_r²SCAN_eV": -1.66, "final-state_part_in_r²SCAN_eV": -0.83}], "in_r²SCAN": {"bader_charge_without_and_with_the_hole_e": [-0.62, 0.08], "species'_gain_of_bader_electrons_with_the_hole": 0.11, "correction_for_the_hole's_images_already_included_eV": 2.46}}, {"line": "O 1s", "atom": "O4", "which_is": "surface O bonded to H and Si, and to Hf of the species", "atoms_like_it_with_itself": 2, "bond_lengths_ang": {"H": [0.99], "Si": [1.63], "species Hf": [2.36]}, "hydrogen_bonds": ["donated to O, 1.70 Å from the H"], "height_over_the_clean_face's_outermost_heavy_atom_ang": -2.8, "binding_energy_eV": {"r²SCAN": 538.21, "HSE06": 538.2, "PBEsol": 538.11}, "shifts": [{"from": "the substrate's own line", "eV": {"r²SCAN": 0.63, "HSE06": 0.66, "PBEsol": 0.57}, "initial-state_part_in_r²SCAN_eV": 0.52, "final-state_part_in_r²SCAN_eV": 0.11}], "in_r²SCAN": {"bader_charge_without_and_with_the_hole_e": [-1.53, -0.94], "correction_for_the_hole's_images_already_included_eV": 2.34}}], "agreement_of_the_functionals": {"shifts_whose_sign_they_agree_on": 4, "shifts_whose_sign_they_disagree_on": 0, "their_mean_span": "0.06 eV, or 3% of the shifts' mean size"}, "clean_face's_top_atoms'_binding_energies_in_r²SCAN_eV": ["O bonded to H and Si, 3.2 Å deep: 537.10", "O bonded to H and Si, 3.8 Å deep: 538.13", "O bonded to 2 Si, 4.9 Å deep: 537.47"], "structure": {"about": "In Å, with z along the outward normal. The atoms with lines are numbered, and the rest of the species and the slab's nearest atoms follow.", "cell_ang": [[12.048, 0.0, 0.0], [-0.184, 12.041, 0.0], [0.0, 0.0, 24.0]], "atoms": ["Hf1 0.00 0.00 0.00", "Cl2 2.05 0.12 1.26", "Cl3 -1.09 -1.48 1.45", "O4 1.25 -1.57 -1.24", "Cl -0.78 2.11 0.62", "Cl -1.57 -0.35 -1.80", "H 1.30 -2.55 -1.12", "Si 2.06 -0.59 -2.27", "O 1.31 0.76 -1.71", "O 1.26 -4.23 -0.85", "O 3.62 -0.53 -1.99", "O 1.81 -0.92 -3.83", "H -1.46 -4.06 0.50", "H 1.57 -2.63 1.66", "H 1.23 1.69 -2.04", "H 4.35 -1.79 1.34", "H -3.96 -0.16 0.14", "O -4.25 0.17 -3.35", "H 0.99 4.75 0.27", "O -1.58 3.71 -2.10", "H -4.28 -0.70 1.79", "O 1.08 -4.16 -3.48", "H -3.45 -3.01 -0.69", "H 1.13 -3.79 2.91", "C 1.64 -3.68 1.94", "O 1.02 3.37 -2.17", "C -0.97 -4.98 0.81", "O 0.28 1.02 -4.52", "O -2.18 2.27 -4.19"]}, "run_times": ["the ground state of a slab in VASP, in PBEsol and then r²SCAN and then HSE06, with its answer to a field (142 atoms): 1,449 s on 16 vCPUs (AMD EPYC).", "a core hole of a slab in VASP, in PBEsol and then r²SCAN and then HSE06, 4 runs (142 atoms): 703 to 1,303 s each on 16 vCPUs (AMD EPYC)."]}